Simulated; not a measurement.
{"series": "Knocking atoms off Si₀.₅Ge₀.₅(100)-(2×1), with one H on each dimer atom, along the normal", "what_changes": "the kicked atoms", "about": "These values are gathered from the members' own records, and the series may have further members that aren't given here. A pair of members is compared in the methods that have both. The methods disagree on it if two put it in opposite orders, each by more than any stated margin, and it's otherwise too close to tell if one is within that margin. Signs are counted likewise. A percentage is null where the mean size is within the margin. Agreement between methods doesn't show that they're right.", "quantities": [{"quantity": "the least kick that takes it off, in eV", "methods_and_checks": ["Molecular dynamics in r²SCAN in VASP, on few k-points, with each threshold found to within 3%. Where surfaces are compared, each has one site, chosen for its few bonds to the host, and beside a foreign atom if any is. It needn't be the easiest site. A group's atoms all get the same velocity, and the threshold for a recoil of just one of them could be quite different. A sample was searched again in other functionals. Three thresholds in r²SCAN were checked against electron-beam damage. A threshold's largest part is the energy to free an atom, which was checked by 24 elements' cohesive energies, without zero-point or spin–orbit terms. In r²SCAN those are a mean of 0.36 eV (6%) off, and the differences between elements 0.51 eV (25%), of which 94% have the right sign. The three thresholds meet the marks that were set beforehand, and those differences miss theirs, of 20%. Neither check has a surface of this sort, so it's unchecked."], "members": [{"member": "Ge from atom 40, with 4 bonds to Ge and Si", "note": "It probably has to squeeze past another atom. After a weaker kick it comes back while moving fast sideways, and might then bounce off.", "r²SCAN": 10.9}, {"member": "GeH from atom 49, with 3 bonds to Si", "r²SCAN": 9.57}, {"member": "GeH from atom 51, with 3 bonds to Ge and Si", "note": "After a weaker kick it comes back while moving fast sideways, and might then bounce off.", "r²SCAN": 8.51}, {"member": "GeH from atom 55, with 3 bonds to Ge and Si", "note": "After a weaker kick it comes back while moving fast sideways, and might then bounce off.", "r²SCAN": 9.06}, {"member": "H from atom 75, with 1 bond to Ge", "r²SCAN": 3.24}, {"member": "H from atom 76, with 1 bond to Si", "r²SCAN": 3.61}, {"member": "Si from atom 46, with 4 bonds to Ge and Si", "note": "It probably has to squeeze past another atom.", "r²SCAN": 11.3}, {"member": "SiH from atom 48, with 3 bonds to Ge and Si", "note": "After a weaker kick it comes back while moving fast sideways, and might then bounce off.", "r²SCAN": 8.79}, {"member": "SiH from atom 52, with 3 bonds to Ge", "r²SCAN": 8.15}, {"member": "SiH from atom 54, with 3 bonds to Ge and Si", "note": "After a weaker kick it comes back while moving fast sideways, and might then bounce off.", "r²SCAN": 9.28, "PBEsol": 9.27, "RPBE": 8.01}]}, {"quantity": "the frozen removal energy, in eV", "methods_and_checks": ["In VASP, on few k-points. The energy to take the kicked atoms far away with every atom frozen, theirs and the slab's, as single points on the r²SCAN structure. The slab and the free atoms are each neutral, and each the lowest that a few starting spins led to. The other methods start from r²SCAN's electronic states, and only rVV10 has long-range dispersion. Nothing relaxes, so it's more than a desorption energy. It can't be measured."], "members": [{"member": "Ge from atom 40, with 4 bonds to Ge and Si", "r²SCAN": 7.79, "r²SCAN+rVV10": 7.96, "PBEsol": 7.9, "RPBE": 6.73, "HSE06": 7.91}, {"member": "GeH from atom 49, with 3 bonds to Si", "r²SCAN": 6.43, "r²SCAN+rVV10": 6.6, "PBEsol": 6.52, "RPBE": 5.64, "HSE06": 6.52}, {"member": "GeH from atom 51, with 3 bonds to Ge and Si", "r²SCAN": 6.03, "r²SCAN+rVV10": 6.19, "PBEsol": 6.09, "RPBE": 5.15, "HSE06": 6.12}, {"member": "GeH from atom 55, with 3 bonds to Ge and Si", "r²SCAN": 6.24, "r²SCAN+rVV10": 6.4, "PBEsol": 6.31, "RPBE": 5.41, "HSE06": 6.33}, {"member": "H from atom 75, with 1 bond to Ge", "r²SCAN": 3.17, "r²SCAN+rVV10": 3.18, "PBEsol": 3.16, "RPBE": 2.96, "HSE06": 3.15}, {"member": "H from atom 76, with 1 bond to Si", "r²SCAN": 3.51, "r²SCAN+rVV10": 3.52, "PBEsol": 3.5, "RPBE": 3.34, "HSE06": 3.5}, {"member": "Si from atom 46, with 4 bonds to Ge and Si", "r²SCAN": 8.53, "r²SCAN+rVV10": 8.68, "PBEsol": 8.59, "RPBE": 7.6, "HSE06": 8.69}, {"member": "SiH from atom 48, with 3 bonds to Ge and Si", "r²SCAN": 6.76, "r²SCAN+rVV10": 6.92, "PBEsol": 6.77, "RPBE": 5.95, "HSE06": 6.83}, {"member": "SiH from atom 52, with 3 bonds to Ge", "r²SCAN": 6.52, "r²SCAN+rVV10": 6.67, "PBEsol": 6.53, "RPBE": 5.66, "HSE06": 6.6}, {"member": "SiH from atom 54, with 3 bonds to Ge and Si", "r²SCAN": 6.94, "r²SCAN+rVV10": 7.1, "PBEsol": 6.97, "RPBE": 6.19, "HSE06": 7.02}], "agreement": {"margin": 0.1, "all methods": {"on_each_member's_sign": {"agree": 10, "disagree": 0}, "on_each_pair's_order": {"agree": 44, "disagree": 0, "too_close_to_tell": 1}}, "r²SCAN+rVV10 against r²SCAN": {"on_each_member's_sign": {"agree": 10, "disagree": 0}, "on_each_pair's_order": {"agree": 44, "disagree": 0, "too_close_to_tell": 1}, "mean_difference": 0.13, "mean_absolute_difference_as_percent_of_the_mean_size": 2.1, "mean_absolute_difference_in_changes_between_members_as_percent_of_their_mean_size": 3.1}, "PBEsol against r²SCAN": {"on_each_member's_sign": {"agree": 10, "disagree": 0}, "on_each_pair's_order": {"agree": 44, "disagree": 0, "too_close_to_tell": 1}, "mean_difference": 0.042, "mean_absolute_difference_as_percent_of_the_mean_size": 0.7, "mean_absolute_difference_in_changes_between_members_as_percent_of_their_mean_size": 2.7}, "RPBE against r²SCAN": {"on_each_member's_sign": {"agree": 10, "disagree": 0}, "on_each_pair's_order": {"agree": 44, "disagree": 0, "too_close_to_tell": 1}, "mean_difference": -0.729, "mean_absolute_difference_as_percent_of_the_mean_size": 11.8, "mean_absolute_difference_in_changes_between_members_as_percent_of_their_mean_size": 16.5}, "HSE06 against r²SCAN": {"on_each_member's_sign": {"agree": 10, "disagree": 0}, "on_each_pair's_order": {"agree": 44, "disagree": 0, "too_close_to_tell": 1}, "mean_difference": 0.075, "mean_absolute_difference_as_percent_of_the_mean_size": 1.3, "mean_absolute_difference_in_changes_between_members_as_percent_of_their_mean_size": 3.2}}}]}